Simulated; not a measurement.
{"material": "amorphous SiO₂/largely crystalline HfO₂ with an oxide layer of 75% Ge and 25% Ba", "family": "dipole layers between amorphous silica and largely crystalline hafnia", "design": {"dopant": "Ba", "codopant": "Ge", "share": 75}, "added_cations_1e14_per_cm2": {"Ba": 1.81, "Ge": 5.44}, "method": "Learned potentials made this structure. NEP89 quenched the two films, and PET-MAD relaxed them, and then, with every mass set to 25 u, melted the middle of the stack at 5000 K, held it at 3200 K for 4.5 ps, cooled it to 1400 K in 9 ps and then to 100 K, and relaxed it. r²SCAN at 500 eV (PAW, Γ point, dipole correction) then relaxed it for up to 12 steps, towards 0.12 eV/Å. Atoms tagged 0 stayed where the potentials put them, and those tagged 2 moved as one body. The undoped stacks' and crystalline oxides' values were calculated beforehand in the DFT code, with the same PAW files. A threshold shift is the vacuum step of a blank, which is the same stack with a layer of HfO₂, less this stack's.", "check_against_measurements": "This method missed its check: for six elements, differences between mean shifts were 0.32 V off, where 0.25 was allowed and predicting no change gives 0.44. That supports a large change's direction, and not its size. The other quantities are unchecked. No measured shift was compared for Ba. No measured shift was compared for Ge.", "limits": "There is no silicon channel, gate metal or fixed charge, and the layer was put at the interface by hand. The potentials have no explicit long-range electrostatics. PET-MAD's energies favour large dipoles more than r²SCAN's do, so it probably exaggerates differences between layers. The slab's free faces can set its gap. The melt's height is fixed by an assumed volume for each oxide, which the added thickness mostly repeats.", "note": "This is one small glass. Its step scatters from glass to glass by 0.6 to 1.2 V, depending on the layer, so only the mean of many is a prediction. A state's shares are as the DFT code divides it among the atoms, and another division would give other shares.", "zero_of_the_shifts": "The blank only adds HfO₂ to HfO₂, which should shift nothing, yet its vacuum step lies 0.26 ± 0.05 V from that of the stack with no layer, for an unknown cause. So the zero of these shifts is unsure by about that much, and those from the blank were mostly more negative than the measured ones.", "threshold_shift_of_all_cells_V": {"mean": -0.513, "standard_error": 0.077, "cells": 126, "mean_from_the_stack_with_no_layer": -0.243}, "r2SCAN": {"vacuum_step_hafnia_less_silica_eV": -2.006, "slab_gap_eV": 4.215, "highest_filled_state_shares": {"Si": 0.0, "O": 0.96, "Hf": 0.03, "Ge": 0.01, "Ba": 0.0}, "lowest_empty_state_shares": {"Si": 0.0, "O": 0.46, "Hf": 0.53, "Ge": 0.0, "Ba": 0.0}, "threshold_shift_V": 1.155, "largest_force_left_eV_per_angstrom": 0.061, "dopants": {"Ba": {"effective_coordination_number": 6.02, "oxygen_bond_angstrom": 2.797, "share_of_its_oxygens_on_Si": 0.62, "share_of_its_oxygens_on_Hf": 0.54}, "Ge": {"effective_coordination_number": 4.08, "oxygen_bond_angstrom": 1.765, "share_of_its_oxygens_on_Si": 0.4, "share_of_its_oxygens_on_Hf": 0.35}}, "Si_O_Si_bridges": 41, "oxygens_on_one_Si": 14, "O_O_bonds": 0}, "structure_from_the_learned_potentials": {"cell_angstrom": [10.5, 10.5, 29.0], "elements": "Si O Si O O O O O O Si O O O O Si Si O Si O Si O O O O Si O Si Si O O Si O O Si Si Si O O O Si O Si O O O Si Si Si Si O O O O O O O O O O O Si Si O O Si O O Si O O O O O O O Hf Hf O O Hf O O O Hf O O Hf O Hf O O Hf O Hf O O Hf Hf O O Hf O O Hf O O O O Hf Hf Hf O O O O O Hf O Hf O O O O O O O O Hf Hf O O O Hf Hf Hf O O O O O O Hf Hf O O Ge Ba O O O O O Ge Ge Ge Ge O Ge O O O O O O Ba O", "tags": "0001010000110101000111100111100111110110010100100001100100011101111000111121211111212121212121111122121121212222111221222221121112212212122212221111111111111111111111", "positions_angstrom": [[9.522, 5.212, 6.296], [1.116, 10.161, 7.506], [8.882, 2.516, 6.289], [2.759, 6.738, 11.762], [2.77, 6.05, 5.463], [0.081, 5.832, 11.642], [8.828, 3.955, 5.512], [6.67, 3.954, 8.862], [2.35, 8.626, 5.581], [1.227, 9.735, 5.916], [6.975, 0.545, 12.486], [8.887, 7.02, 10.049], [7.623, 1.512, 6.022], [4.428, 8.292, 9.932], [9.323, 7.994, 6.235], [3.404, 4.368, 9.044], [2.025, 3.406, 5.201], [4.542, 7.228, 8.746], [2.175, 1.933, 7.251], [3.349, 0.242, 10.749], [8.598, 1.187, 10.479], [0.838, 1.765, 9.525], [2.65, 1.598, 11.413], [5.944, 7.46, 7.927], [6.15, 8.318, 6.547], [4.947, 0.422, 10.822], [1.787, 7.906, 14.445], [10.019, 7.966, 9.353], [2.892, 0.23, 9.211], [8.635, 5.38, 7.663], [1.447, 2.0, 5.794], [7.108, 9.538, 10.366], [6.47, 2.527, 10.862], [5.334, 0.086, 18.842], [9.076, 5.735, 11.019], [1.55, 2.637, 10.729], [1.71, 0.561, 5.073], [4.31, 3.064, 9.368], [5.413, 8.918, 12.497], [3.375, 7.465, 6.031], [9.518, 6.581, 5.453], [7.663, 1.791, 11.675], [7.717, 8.217, 6.128], [4.244, 5.722, 9.315], [3.365, 7.484, 7.657], [2.111, 4.739, 6.177], [1.178, 7.057, 11.635], [8.258, 4.146, 8.638], [6.875, 0.624, 7.188], [3.033, 4.495, 7.472], [9.944, 7.774, 7.741], [4.02, 9.96, 18.12], [0.622, 2.927, 12.024], [5.924, 9.937, 6.64], [8.842, 2.826, 7.887], [9.71, 9.496, 9.747], [4.935, 7.755, 5.576], [0.576, 4.932, 6.675], [10.242, 9.147, 5.547], [0.921, 7.701, 10.14], [8.345, 10.316, 9.642], [5.856, 2.662, 9.352], [5.98, 1.523, 8.18], [8.255, 9.344, 16.714], [6.099, 10.032, 11.549], [8.954, 4.393, 10.093], [1.991, 6.412, 15.047], [1.67, 0.915, 8.404], [10.326, 1.927, 5.917], [8.086, 10.448, 8.033], [2.135, 4.008, 10.047], [0.928, 7.904, 13.022], [6.168, 6.375, 14.434], [4.978, 3.61, 19.902], [1.397, 4.664, 23.922], [10.054, 2.273, 19.828], [8.402, 6.108, 22.392], [0.948, 3.367, 18.927], [10.416, 9.498, 18.275], [10.431, 7.926, 19.754], [9.575, 6.909, 18.222], [1.282, 1.073, 20.223], [6.645, 2.273, 21.916], [2.911, 3.163, 19.867], [1.39, 2.22, 23.86], [8.585, 3.651, 19.938], [3.146, 3.516, 23.498], [1.261, 6.349, 20.317], [6.647, 3.523, 23.503], [10.003, 4.738, 14.004], [4.9, 9.914, 23.919], [2.089, 0.135, 18.529], [10.144, 7.516, 21.901], [2.905, 7.057, 19.421], [8.312, 1.063, 20.243], [5.171, 0.85, 20.265], [0.635, 2.806, 16.84], [6.864, 7.613, 19.841], [6.65, 10.243, 22.105], [8.403, 9.92, 23.917], [6.699, 2.524, 19.743], [3.15, 4.987, 22.107], [9.644, 4.4, 16.959], [8.415, 10.345, 18.442], [10.146, 10.242, 22.095], [7.584, 4.136, 15.416], [3.145, 2.266, 21.911], [4.916, 4.434, 16.36], [4.9, 0.857, 22.397], [10.15, 8.769, 23.485], [1.398, 0.854, 22.384], [10.138, 2.27, 21.905], [1.554, 7.052, 17.733], [1.899, 8.817, 19.649], [8.959, 6.79, 15.542], [8.398, 2.228, 23.868], [4.9, 6.105, 22.395], [6.485, 1.109, 18.183], [3.151, 8.768, 23.489], [6.66, 7.521, 21.91], [3.153, 7.514, 21.906], [3.152, 10.239, 22.098], [4.894, 4.666, 23.927], [3.977, 6.653, 17.347], [8.567, 8.86, 19.9], [1.399, 7.472, 23.854], [3.267, 1.814, 18.635], [5.138, 5.072, 18.308], [9.872, 8.196, 16.631], [8.409, 7.477, 23.867], [6.649, 4.993, 22.113], [9.583, 1.578, 17.993], [8.398, 0.861, 22.39], [1.399, 6.1, 22.388], [8.456, 5.153, 18.562], [4.893, 2.223, 23.872], [6.797, 6.413, 18.18], [4.905, 7.473, 23.865], [8.399, 4.671, 23.923], [10.148, 4.987, 22.103], [4.944, 6.643, 20.051], [6.655, 8.77, 23.495], [10.145, 3.517, 23.494], [1.401, 9.914, 23.909], [3.188, 8.696, 14.429], [2.405, 5.91, 16.689], [1.979, 0.482, 14.056], [1.557, 1.015, 16.81], [8.487, 2.647, 12.757], [1.983, 4.216, 16.508], [0.767, 8.824, 15.359], [8.344, 6.256, 20.313], [5.965, 4.657, 15.038], [6.272, 5.743, 12.714], [9.048, 5.089, 15.41], [10.046, 3.113, 13.388], [6.848, 3.915, 18.241], [4.088, 7.935, 11.635], [3.14, 4.969, 18.974], [6.328, 9.277, 18.838], [7.942, 5.699, 12.182], [0.14, 2.265, 14.805], [5.692, 4.16, 13.353], [5.269, 6.519, 11.62], [5.467, 8.473, 15.766], [2.939, 9.497, 11.701]]}, "structure_after_r2SCAN": {"cell_angstrom": [10.5, 10.5, 29.0], "elements": "Si O Si O O O O O O Si O O O O Si Si O Si O Si O O O O Si O Si Si O O Si O O Si Si Si O O O Si O Si O O O Si Si Si Si O O O O O O O O O O O Si Si O O Si O O Si O O O O O O O Hf Hf O O Hf O O O Hf O O Hf O Hf O O Hf O Hf O O Hf Hf O O Hf O O Hf O O O O Hf Hf Hf O O O O O Hf O Hf O O O O O O O O Hf Hf O O O Hf Hf Hf O O O O O O Hf Hf O O Ge Ba O O O O O Ge Ge Ge Ge O Ge O O O O O O Ba O", "tags": "0001010000110101000111100111100111110110010100100001100100011101111000111121211111212121212121111122121121212222111221222221121112212212122212221111111111111111111111", "positions_angstrom": [[9.522, 5.212, 6.296], [1.116, 10.161, 7.506], [8.882, 2.516, 6.289], [2.767, 6.716, 11.734], [2.77, 6.05, 5.463], [0.098, 5.789, 11.599], [8.828, 3.955, 5.512], [6.67, 3.954, 8.862], [2.35, 8.626, 5.581], [1.227, 9.735, 5.916], [6.968, 0.528, 12.468], [8.899, 7.013, 10.054], [7.623, 1.512, 6.022], [4.414, 8.302, 9.919], [9.323, 7.994, 6.235], [3.399, 4.375, 9.038], [2.025, 3.406, 5.201], [4.542, 7.228, 8.746], [2.175, 1.933, 7.251], [3.363, 0.229, 10.72], [8.575, 1.171, 10.453], [0.832, 1.75, 9.519], [2.668, 1.588, 11.38], [5.944, 7.46, 7.927], [6.15, 8.318, 6.547], [4.957, 0.384, 10.807], [1.72, 7.824, 14.313], [10.023, 7.953, 9.342], [2.911, 0.238, 9.185], [8.635, 5.38, 7.663], [1.447, 2.0, 5.794], [7.118, 9.501, 10.368], [6.424, 2.499, 10.831], [5.139, -0.073, 18.602], [9.082, 5.718, 11.007], [1.567, 2.624, 10.699], [1.71, 0.561, 5.073], [4.296, 3.065, 9.339], [5.4, 8.901, 12.501], [3.375, 7.465, 6.031], [9.518, 6.581, 5.453], [7.618, 1.771, 11.627], [7.717, 8.217, 6.128], [4.243, 5.723, 9.314], [3.365, 7.484, 7.657], [2.111, 4.739, 6.177], [1.187, 7.016, 11.557], [8.258, 4.146, 8.638], [6.875, 0.624, 7.188], [3.033, 4.495, 7.472], [9.944, 7.774, 7.741], [3.828, 9.788, 17.886], [0.623, 2.886, 11.976], [5.924, 9.937, 6.64], [8.842, 2.826, 7.887], [9.718, 9.478, 9.763], [4.935, 7.755, 5.576], [0.576, 4.932, 6.675], [10.242, 9.147, 5.547], [0.946, 7.649, 10.066], [8.346, 10.288, 9.635], [5.839, 2.667, 9.325], [5.98, 1.523, 8.18], [8.114, 9.182, 16.504], [6.101, 9.997, 11.542], [8.956, 4.378, 10.086], [1.912, 6.286, 14.797], [1.67, 0.915, 8.404], [10.326, 1.927, 5.917], [8.086, 10.448, 8.033], [2.131, 4.01, 10.039], [0.883, 7.921, 12.886], [6.069, 6.213, 14.348], [4.799, 3.441, 19.679], [1.199, 4.492, 23.69], [9.871, 2.118, 19.603], [8.204, 5.937, 22.16], [0.778, 3.215, 18.742], [10.238, 9.355, 18.094], [10.244, 7.775, 19.566], [9.418, 6.753, 18.038], [1.079, 0.893, 20.001], [6.448, 2.101, 21.684], [2.735, 3.004, 19.65], [1.193, 2.048, 23.628], [8.405, 3.489, 19.722], [2.948, 3.344, 23.267], [1.066, 6.187, 20.084], [6.449, 3.351, 23.271], [9.991, 4.657, 13.931], [4.702, 9.742, 23.687], [1.902, -0.042, 18.32], [9.946, 7.344, 21.669], [2.708, 6.875, 19.161], [8.125, 0.897, 20.015], [4.98, 0.665, 20.036], [0.477, 2.648, 16.651], [6.665, 7.455, 19.607], [6.452, 10.071, 21.874], [8.205, 9.749, 23.685], [6.518, 2.36, 19.512], [2.952, 4.815, 21.875], [9.495, 4.255, 16.792], [8.244, 10.187, 18.215], [9.949, 10.07, 21.863], [7.469, 3.98, 15.235], [2.947, 2.094, 21.679], [4.76, 4.188, 16.142], [4.702, 0.686, 22.165], [9.952, 8.598, 23.253], [1.2, 0.682, 22.152], [9.941, 2.098, 21.673], [1.392, 6.889, 17.47], [1.719, 8.638, 19.428], [8.811, 6.66, 15.37], [8.2, 2.056, 23.636], [4.702, 5.933, 22.163], [6.278, 0.96, 17.944], [2.954, 8.596, 23.257], [6.462, 7.349, 21.678], [2.956, 7.342, 21.674], [2.954, 10.067, 21.866], [4.696, 4.494, 23.695], [3.835, 6.462, 17.097], [8.363, 8.694, 19.672], [1.202, 7.301, 23.622], [3.086, 1.648, 18.431], [4.964, 4.901, 18.075], [9.746, 8.041, 16.452], [8.212, 7.305, 23.635], [6.451, 4.822, 21.881], [9.401, 1.429, 17.77], [8.2, 0.69, 22.158], [1.201, 5.928, 22.156], [8.279, 4.997, 18.355], [4.695, 2.051, 23.64], [6.623, 6.252, 17.951], [4.707, 7.302, 23.633], [8.202, 4.499, 23.692], [9.951, 4.816, 21.871], [4.751, 6.485, 19.817], [6.457, 8.599, 23.263], [9.948, 3.345, 23.263], [1.203, 9.742, 23.678], [3.123, 8.602, 14.332], [2.264, 5.745, 16.432], [1.912, 0.384, 13.917], [1.38, 0.859, 16.625], [8.43, 2.68, 12.661], [1.82, 4.06, 16.272], [0.683, 8.69, 15.247], [8.134, 6.096, 20.094], [5.839, 4.476, 14.856], [6.247, 5.671, 12.61], [8.909, 4.962, 15.246], [10.002, 3.052, 13.282], [6.676, 3.752, 18.029], [4.08, 7.928, 11.617], [2.96, 4.8, 18.735], [6.136, 9.119, 18.594], [7.944, 5.673, 12.169], [0.003, 2.118, 14.667], [5.616, 4.063, 13.143], [5.306, 6.55, 11.544], [5.398, 8.348, 15.61], [2.933, 9.489, 11.668]]}, "run_times": ["melt and quench of 2 cells with the learned potential PET-MAD, 64 runs (166 atoms): 2,185 to 6,612 s each on 4 vCPUs (AMD EPYC, Intel Xeon).", "r²SCAN relaxation, 128 runs (166 atoms): 106 to 1,053 s each on 16 vCPUs (AMD EPYC, Intel Xeon).", "HSE06 single point, 4 runs (166 atoms): 388 to 528 s each on 16 vCPUs (AMD EPYC)."]}